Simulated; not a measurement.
{"material": "amorphous SiO₂/largely crystalline HfO₂ with an oxide layer of Nb, at 3.6×10¹⁴ cations/cm²", "family": "thinner and thicker dipole layers between amorphous silica and largely crystalline hafnia", "design": {"dopant": "Nb", "codopant": null, "share": 50, "cations": 4}, "added_cations_1e14_per_cm2": {"Nb": 3.63}, "method": "Learned potentials made this structure. NEP89 quenched the two films, and PET-MAD relaxed them, and then, with every mass set to 25 u, melted the middle of the stack at 5000 K, held it at 3200 K for 4.5 ps, cooled it to 1400 K in 9 ps and then to 100 K, and relaxed it. r²SCAN at 500 eV (PAW, Γ point, dipole correction) then relaxed it for up to 12 steps, towards 0.12 eV/Å. Atoms tagged 0 stayed where the potentials put them, and those tagged 2 moved as one body. The undoped stacks' and crystalline oxides' values were calculated beforehand in the DFT code, with the same PAW files. A threshold shift is the vacuum step of a blank, which is the same stack with a layer of HfO₂, less this stack's. The blank's layer has as many cations as this one. What HSE06 adds to the blank is taken from a blank with eight. No cell was tested for whether bonds still join the silica to the hafnia.", "check_against_measurements": "At this dose the method failed its check. With La, Al and Y, mean shifts from the blank were 0.165 V off, where predicting no shift gives 0.166, though the three came out in the measured order. From the stack with no layer, which wasn't the check's zero, they were 0.05 V off. The measured values were interpolated or scaled from other doses, and the other elements and quantities are unchecked at this one. No measured shift was compared for Nb.", "limits": "There is no silicon channel, gate metal or fixed charge, and the layer was put at the interface by hand. The potentials have no explicit long-range electrostatics. PET-MAD's energies favour large dipoles more than r²SCAN's do, so it probably exaggerates differences between layers. The slab's free faces can set its gap. The melt's height is fixed by an assumed volume for each oxide, which the added thickness mostly repeats.", "note": "This is one small glass. Its step scatters from glass to glass by 0.6 to 1.2 V, depending on the layer, so only the mean of many is a prediction. A state's shares are as the DFT code divides it among the atoms, and another division would give other shares.", "zero_of_the_shifts": "The blank only adds HfO₂ to HfO₂, which should shift nothing, yet its vacuum step lies 0.21 ± 0.05 V from that of the stack with no layer, for an unknown cause. So the zero of these shifts is unsure by about that much, and those from the blank were mostly more negative than the measured ones.", "threshold_shift_of_all_cells_V": {"mean": -0.245, "standard_error": 0.067, "cells": 128, "mean_from_the_stack_with_no_layer": -0.032}, "r2SCAN": {"vacuum_step_hafnia_less_silica_eV": -1.523, "slab_gap_eV": 3.486, "highest_filled_state_shares": {"O": 0.96, "Si": 0.01, "Hf": 0.02, "Nb": 0.01}, "lowest_empty_state_shares": {"O": 0.32, "Si": 0.0, "Hf": 0.04, "Nb": 0.64}, "threshold_shift_V": 0.845, "largest_force_left_eV_per_angstrom": 0.102, "dopants": {"Nb": {"effective_coordination_number": 4.77, "oxygen_bond_angstrom": 1.902, "share_of_its_oxygens_on_Si": 0.35, "share_of_its_oxygens_on_Hf": 0.59}}, "Si_O_Si_bridges": 43, "oxygens_on_one_Si": 10, "O_O_bonds": 0}, "structure_from_the_learned_potentials": {"cell_angstrom": [10.5, 10.5, 28.0], "elements": "O Si O Si O O O O O O Si O Si O O O O Si O Si O O O Si O O Si O O O O Si Si Si O O Si O Si O O O O O O O Si Si Si O Si O Si Si O Si O O O O Si O Si Si O O O O O O Si O O Hf O O O O O O O Hf O O Hf O O Hf Hf Hf Hf O O O O O Hf O O O O O Hf O Hf Hf Hf O Hf O Hf Hf O O O Hf O Hf Hf O O O O Hf O O O O O O Hf O O Hf O O Hf O O Hf Hf O O O Nb O O Nb Nb O O O O Nb O O O O", "tags": "10001100010110110101101110011001111100011100111000100111100001000000010011211212221112221112221121211221212112211211211221221222211222112112221111111111111111", "positions_angstrom": [[2.19, 5.135, 11.326], [8.499, 0.38, 6.516], [6.005, 5.307, 8.109], [9.253, 5.872, 7.051], [6.973, 2.411, 12.166], [6.929, 3.931, 10.118], [2.183, 1.842, 8.297], [8.112, 10.235, 7.96], [0.698, 2.908, 6.377], [6.528, 9.148, 9.763], [9.8, 2.844, 7.224], [0.108, 6.524, 10.631], [0.974, 1.906, 9.429], [5.594, 0.103, 7.49], [4.665, 1.421, 12.084], [9.057, 2.045, 10.786], [1.512, 9.627, 7.966], [7.621, 9.051, 11.009], [10.091, 1.973, 8.56], [9.222, 7.013, 9.933], [4.349, 4.168, 9.86], [7.318, 10.379, 5.504], [6.724, 1.218, 9.639], [3.794, 4.978, 11.162], [7.841, 0.012, 11.618], [7.854, 5.862, 6.219], [1.434, 7.113, 6.202], [0.439, 2.399, 12.603], [2.941, 8.426, 9.87], [1.994, 0.681, 5.937], [9.397, 4.352, 7.59], [10.104, 3.107, 11.398], [0.897, 0.84, 12.286], [1.178, 6.297, 11.825], [6.011, 7.636, 14.499], [7.291, 8.213, 12.363], [5.011, 2.874, 6.302], [5.503, 6.865, 6.001], [4.252, 7.87, 6.009], [7.954, 6.234, 10.545], [4.293, 8.998, 12.062], [1.061, 0.767, 10.618], [9.069, 6.907, 8.315], [4.816, 9.271, 5.293], [9.015, 8.55, 10.36], [2.091, 7.604, 12.113], [7.649, 4.854, 11.319], [2.5, 8.381, 8.358], [2.096, 2.129, 6.693], [8.59, 2.023, 6.494], [3.463, 7.885, 11.289], [5.71, 4.23, 5.72], [5.738, 3.947, 8.985], [6.89, 8.842, 13.816], [0.752, 3.314, 10.244], [7.589, 1.466, 11.0], [9.164, 4.362, 11.768], [1.685, 7.072, 7.822], [0.053, 6.23, 6.084], [9.991, 10.393, 6.21], [1.025, 9.971, 6.436], [4.339, 6.518, 11.134], [6.66, 10.376, 8.672], [6.28, 5.552, 6.508], [3.852, 8.416, 7.476], [5.303, 1.534, 5.42], [3.381, 3.003, 6.267], [5.571, 2.79, 7.846], [1.128, 8.597, 5.607], [9.865, 2.847, 16.788], [5.718, 0.02, 5.867], [2.946, 6.941, 5.516], [2.777, 0.275, 17.089], [7.582, 9.18, 17.355], [6.347, 9.09, 20.887], [0.657, 2.456, 18.899], [8.514, 7.402, 17.379], [6.344, 3.843, 20.888], [8.577, 6.396, 14.557], [8.097, 3.517, 22.699], [8.097, 8.768, 22.7], [4.594, 4.958, 21.182], [10.368, 10.424, 13.13], [4.509, 1.243, 18.692], [7.797, 2.703, 16.164], [9.845, 9.091, 20.884], [1.103, 1.075, 22.647], [8.095, 10.206, 21.174], [9.444, 0.186, 14.891], [2.462, 1.456, 18.664], [6.732, 5.551, 14.701], [9.848, 1.117, 20.692], [4.597, 1.075, 22.646], [2.843, 3.844, 20.889], [3.907, 9.68, 15.009], [2.47, 3.061, 17.228], [4.597, 10.205, 21.174], [6.008, 7.788, 17.902], [1.094, 3.515, 22.707], [8.294, 10.055, 19.014], [7.594, 4.772, 16.469], [6.346, 6.367, 20.697], [2.845, 7.621, 22.278], [5.353, 5.987, 16.176], [2.845, 2.368, 22.274], [4.562, 0.824, 16.343], [9.846, 2.371, 22.275], [5.311, 4.444, 18.783], [9.588, 1.084, 18.344], [1.091, 8.768, 22.701], [1.096, 4.956, 21.181], [9.859, 6.474, 18.585], [1.096, 10.456, 18.998], [2.848, 1.121, 20.686], [5.782, 9.815, 16.649], [1.412, 9.131, 17.176], [4.591, 3.515, 22.702], [6.556, 5.815, 17.967], [4.764, 7.991, 16.225], [9.849, 3.84, 20.888], [8.089, 1.078, 22.644], [0.546, 7.971, 18.459], [1.102, 6.328, 22.65], [1.094, 10.207, 21.173], [8.178, 5.294, 19.083], [2.85, 6.371, 20.694], [2.844, 9.096, 20.892], [9.845, 6.367, 20.697], [8.098, 6.327, 22.652], [8.098, 9.152, 14.918], [6.058, 2.55, 18.931], [6.344, 1.118, 20.688], [4.597, 8.765, 22.7], [6.347, 7.619, 22.279], [2.333, 0.441, 12.911], [7.999, 2.413, 18.562], [9.846, 7.623, 22.276], [2.957, 7.91, 16.87], [8.627, 1.899, 14.562], [6.344, 2.37, 22.272], [8.098, 4.957, 21.179], [4.596, 6.324, 22.656], [0.09, 0.137, 16.594], [5.95, 2.242, 16.91], [10.33, 6.572, 14.97], [0.578, 5.988, 13.326], [0.174, 5.517, 16.528], [0.81, 3.795, 17.519], [4.142, 10.48, 13.257], [4.459, 1.737, 14.537], [6.75, 5.085, 12.642], [6.416, 3.502, 14.657], [0.846, 5.049, 18.958], [5.408, 2.83, 13.12], [6.088, 10.212, 13.654], [8.208, 0.599, 16.733], [4.239, 4.18, 12.517], [0.385, 8.239, 15.457]]}, "structure_after_r2SCAN": {"cell_angstrom": [10.5, 10.5, 28.0], "elements": "O Si O Si O O O O O O Si O Si O O O O Si O Si O O O Si O O Si O O O O Si Si Si O O Si O Si O O O O O O O Si Si Si O Si O Si Si O Si O O O O Si O Si Si O O O O O O Si O O Hf O O O O O O O Hf O O Hf O O Hf Hf Hf Hf O O O O O Hf O O O O O Hf O Hf Hf Hf O Hf O Hf Hf O O O Hf O Hf Hf O O O O Hf O O O O O O Hf O O Hf O O Hf O O Hf Hf O O O Nb O O Nb Nb O O O O Nb O O O O", "tags": "10001100010110110101101110011001111100011100111000100111100001000000010011211212221112221112221121211221212112211211211221221222211222112112221111111111111111", "positions_angstrom": [[2.154, 5.07, 11.199], [8.499, 0.38, 6.516], [6.005, 5.307, 8.109], [9.253, 5.872, 7.051], [6.822, 2.356, 12.107], [6.947, 3.894, 10.075], [2.183, 1.842, 8.297], [8.112, 10.235, 7.96], [0.698, 2.908, 6.377], [6.5, 9.112, 9.711], [9.8, 2.844, 7.224], [0.108, 6.514, 10.587], [0.965, 1.874, 9.418], [5.594, 0.103, 7.49], [4.541, 1.259, 11.947], [8.999, 1.947, 10.804], [1.512, 9.627, 7.966], [7.55, 8.994, 10.978], [10.091, 1.973, 8.56], [9.21, 6.999, 9.925], [4.342, 4.085, 9.84], [7.318, 10.379, 5.504], [6.689, 1.192, 9.639], [3.756, 4.901, 11.108], [7.729, -0.058, 11.638], [7.854, 5.862, 6.219], [1.434, 7.113, 6.202], [0.377, 2.252, 12.606], [2.89, 8.383, 9.88], [1.994, 0.681, 5.937], [9.397, 4.352, 7.59], [10.045, 3.003, 11.418], [0.783, 0.695, 12.201], [1.163, 6.21, 11.762], [5.849, 7.484, 14.398], [7.159, 8.12, 12.283], [5.011, 2.874, 6.302], [5.503, 6.865, 6.001], [4.252, 7.87, 6.009], [7.974, 6.18, 10.529], [4.32, 8.862, 11.999], [0.997, 0.686, 10.55], [9.069, 6.907, 8.315], [4.816, 9.271, 5.293], [8.976, 8.524, 10.381], [2.11, 7.476, 12.125], [7.63, 4.804, 11.286], [2.5, 8.381, 8.358], [2.096, 2.129, 6.693], [8.59, 2.023, 6.494], [3.446, 7.774, 11.249], [5.71, 4.23, 5.72], [5.738, 3.947, 8.985], [6.718, 8.703, 13.733], [0.712, 3.24, 10.294], [7.52, 1.4, 11.015], [9.112, 4.265, 11.787], [1.685, 7.072, 7.822], [0.053, 6.23, 6.084], [9.991, 10.393, 6.21], [1.025, 9.971, 6.436], [4.322, 6.424, 11.056], [6.66, 10.376, 8.672], [6.28, 5.552, 6.508], [3.852, 8.416, 7.476], [5.303, 1.534, 5.42], [3.381, 3.003, 6.267], [5.571, 2.79, 7.846], [1.128, 8.597, 5.607], [9.691, 2.648, 16.586], [5.718, 0.02, 5.867], [2.946, 6.941, 5.516], [2.602, -0.008, 16.921], [7.399, 8.948, 17.125], [6.16, 8.773, 20.642], [0.488, 2.205, 18.666], [8.275, 7.139, 17.209], [6.157, 3.526, 20.644], [8.433, 6.236, 14.384], [7.91, 3.2, 22.455], [7.909, 8.451, 22.456], [4.407, 4.64, 20.937], [10.236, 10.258, 12.986], [4.317, 1.052, 18.456], [7.64, 2.513, 15.966], [9.658, 8.774, 20.639], [0.916, 0.758, 22.402], [7.908, 9.889, 20.929], [9.279, 0.004, 14.731], [2.265, 1.199, 18.452], [6.569, 5.399, 14.573], [9.661, 0.799, 20.448], [4.41, 0.758, 22.402], [2.656, 3.527, 20.644], [3.754, 9.477, 14.87], [2.335, 2.776, 16.995], [4.41, 9.888, 20.93], [5.804, 7.571, 17.75], [0.906, 3.198, 22.462], [8.122, 9.794, 18.78], [7.416, 4.585, 16.3], [6.159, 6.05, 20.453], [2.658, 7.304, 22.034], [5.142, 5.784, 16.021], [2.658, 2.051, 22.029], [4.382, 0.62, 16.206], [9.659, 2.053, 22.03], [5.103, 4.199, 18.584], [9.404, 0.856, 18.146], [0.904, 8.451, 22.456], [0.908, 4.638, 20.937], [9.664, 6.171, 18.336], [0.903, 10.185, 18.789], [2.661, 0.804, 20.442], [5.58, 9.613, 16.561], [1.208, 8.888, 17.004], [4.404, 3.198, 22.458], [6.35, 5.604, 17.815], [4.554, 7.781, 16.095], [9.662, 3.523, 20.643], [7.901, 0.761, 22.4], [0.312, 7.7, 18.245], [0.915, 6.01, 22.406], [0.907, 9.89, 20.929], [7.986, 5.005, 18.863], [2.663, 6.054, 20.45], [2.657, 8.778, 20.647], [9.658, 6.05, 20.452], [7.91, 6.01, 22.408], [7.944, 8.95, 14.823], [5.891, 2.309, 18.72], [6.157, 0.8, 20.444], [4.41, 8.448, 22.456], [6.159, 7.302, 22.034], [2.209, 0.246, 12.812], [7.831, 2.178, 18.389], [9.659, 7.306, 22.032], [2.732, 7.647, 16.682], [8.479, 1.721, 14.366], [6.156, 2.053, 22.027], [7.91, 4.64, 20.935], [4.409, 6.007, 22.412], [-0.075, -0.05, 16.417], [5.801, 2.025, 16.709], [10.174, 6.382, 14.81], [0.527, 5.815, 13.221], [-0.011, 5.291, 16.342], [0.683, 3.544, 17.272], [4.01, 10.329, 13.157], [4.258, 1.571, 14.407], [6.666, 5.057, 12.544], [6.252, 3.339, 14.508], [0.68, 4.762, 18.732], [5.211, 2.659, 13.026], [5.962, 10.11, 13.653], [8.033, 0.408, 16.528], [4.133, 4.107, 12.484], [0.177, 8.067, 15.278]]}, "run_times": ["melt and quench of 2 cells with the learned potential PET-MAD, 64 runs (158 atoms): 1,985 to 5,702 s each on 4 vCPUs (AMD EPYC, Intel Xeon).", "r²SCAN relaxation, 128 runs (158 atoms): 85 to 743 s each on 16 vCPUs (AMD EPYC, Intel Xeon).", "HSE06 single point, 4 runs (158 atoms): 402 to 542 s each on 16 vCPUs (AMD EPYC)."]}